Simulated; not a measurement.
{"film": "amorphous In–Ga–Zn oxide (In:Ga:Zn = 1:1:2)", "defect": "an oxygen vacancy", "method": "Plane-wave PAW DFT in VASP 6.6.1, with the potentials In_d, Ga_d_GW, Zn, O and H, at 450 eV, in a periodic amorphous cell of about 72 metal atoms, made self-consistent at the one k-point (¼, ¼, ¼). Each run begins with a rough one in PBEsol, which in a charged cell gives a BRMIX warning, as it starts from neutral atoms. Every run is a single point at a structure that r²SCAN relaxed in our DFT code, in a cell that a learned potential had quenched. A defect's structure is a minimum from a search about one site. It needn't be the lowest there, nor its charge the stable one. The cell has one defect for about 100 O, and a uniform background cancels any charge. Its O are matched to the perfect film's by the least movement, which also names any vacant site, and a distance from the defect is from the nearest of that site and its H. The O K edge is the absorption of X-rays by one O's 1s electron, in the dipole approximation, as the mean of three polarisations. The cell is made self-consistent, without spin, with a whole 1s electron or half of one taken from that O and from the cell, in the meta-GGA r²SCAN or LAK. With that density held, the empty levels are found at four special k-points. A line's energy is its level, plus the cost in total energy of the whole hole in the same functional, plus one constant for each method, which puts crystalline ZnO's highest peak at 537.6 eV, the median of seven published spectra, which span 1.1 eV. Lines are Gaussians, 1 eV wide at half height, and there are no vibrations or excitations of a second electron. Everything is for 528 to 548 eV. The edge is where the cross-section first reaches 0.25 Mb, the mean energy is weighted by it, and a peak is a maximum that stands out by 3% of the highest. An initial-state shift is the depth of r²SCAN's 1s level with no hole, less the mean in the perfect cell. For that, the levels of the half of the atoms that lie furthest from the defect are aligned with the perfect cell's. The O is the hydroxyl's, or at a vacancy the one within 4 Å whose level the vacancy changes most, up or down. It's compared with the O at the same site of the perfect film. A film's spectrum would be the mean over all its O. In, Ga and Zn count as bonded to O within 2.65, 2.35 and 2.5 Å, and to H within 2.45, 2.2 and 2.25, and H to O within 1.3.", "film's_making": "The film is modelled by 8 cubic, periodic and stoichiometric cells of 162 atoms, with no surface and no hydrogen of their own. A learned potential cooled each from a melt, at 30 K/ps from 1,900 to 700 K, at no pressure. Most compositions were cooled more slowly, but those like this one then tend to crystallise. r²SCAN relaxed the cells to zero pressure, though a cube keeps a shear stress of about 1 GPa, and aged them: it put a vacancy (neutral, and +2) or a proton at each O, or a hydride beside each metal atom, relaxed, undid that and relaxed again, and kept any form that was over 0.04 eV lower with no O–O or metal–metal bond. A wider search can still find lower ones. A sputtered or ALD film isn't made so, and its structure may differ.", "known_errors": "At three sites in r²SCAN with a whole hole, a 3×3×3 mesh in place of the four k-points changed the cross-section by 1% on average, and moved the edge and peaks by at most 0.1 eV, though a faint peak can come or go. No larger cell was tried, and no second code has repeated a spectrum.", "lab_check": "Six measured peaks of crystalline β-Ga₂O₃, In₂O₃ and Mg(OH)₂ were compared with our nearest ones. On the scale that we had fixed beforehand, from the highest peaks of ZnO and MgO, r²SCAN's with a whole hole were 1.0 eV off on average, or 30% of the peaks' spacing, which misses our bar of 15%. That matched different peaks of MgO, so after seeing the spectra we set the scale here on ZnO alone. On it the miss is 0.5 eV (15%) with a whole hole in either functional, which is no fresh test. Half a hole does as well on the oxides, but gives no separate first peak in the hydroxide. The heights weren't checked, and we found no measured spectrum of a film like these or of a defect.", "series": "O K edges: oxygen vacancies in amorphous In–Ga–Zn oxide (In:Ga:Zn = 1:1:2)", "cell": {"name": "cell 1, site 81", "atoms_with_no_defect": "In18 Ga18 Zn36 O90", "side_Å": 12.81, "film's_density_g/cm³": 5.67}, "charge": "0", "metals_about_the_vacant_site_in_the_perfect_film": "GaZn2", "atoms_within_4_Å_of_the_defect_or_described_below,_by_their_numbers_in_this_cell,_xyz_in_Å": "the vacant site: 0.00 0.00 0.00; Ga 21: 0.96 -0.88 0.83; Zn 62: 0.71 0.30 -1.40; Zn 53: -1.56 -0.44 -0.34; O 92: 0.36 -0.23 2.47; O 116: -0.09 2.42 -1.26; O 118: 2.78 -0.28 0.62; O 117: 1.72 -1.92 -1.59; O 132: -2.60 -0.12 1.58; O 98: -2.04 -2.33 -0.08; O 90: 0.90 -2.75 1.20; Zn 61: -0.14 3.12 0.54; O 147: 0.15 -0.13 -3.17; Ga 23: -1.38 -0.58 2.89; O 157: 2.51 1.19 -1.81; O 129: -2.74 -0.02 -1.88; O 102: -0.46 2.69 2.37; Zn 37: 1.80 2.93 -1.50; In 14: 0.10 -2.19 -3.13", "about_this_form": ["The perfect film here is a lower form of the cell, to which the search for this defect led."], "O": "atom 116", "is": "the most changed O within 4 Å", "neighbours_(and_how_many_O_each_metal_has)": "Ga at 1.86 Å (4 O), Zn at 1.93 Å (4 O), Zn at 1.98 Å (4 O), Zn at 2.27 Å (4 O)", "from_the_defect_Å": 2.73, "in_the_perfect_film": "Ga at 1.83 Å (4 O), Zn at 1.91 Å (4 O), Zn at 1.94 Å (4 O), Zn at 2.50 Å (5 O)", "moved_from_there_Å": 0.13, "initial-state_shift_in_r²SCAN_eV": 0.21, "of_which_the_change_from_the_perfect_film_eV": 0.36, "absorption_in_the_perfect_film": {"cross-section_in_Mb_at_every_0.5_eV_from_528_eV": {"r²SCAN, whole hole": "0.00 0.00 0.00 0.00 0.00 0.01 0.03 0.07 0.13 0.24 0.41 0.58 0.85 1.07 1.04 1.01 1.03 1.05 1.03 1.01 0.94 0.79 0.70 0.62 0.53 0.43 0.35 0.32 0.30 0.29 0.31 0.37 0.39 0.38 0.34 0.31 0.33 0.36 0.37 0.37 0.34", "r²SCAN, half a hole": "0.00 0.00 0.00 0.00 0.01 0.03 0.06 0.09 0.15 0.24 0.33 0.49 0.74 0.86 0.90 1.00 1.10 1.11 1.14 1.24 1.25 1.13 1.00 0.90 0.79 0.63 0.50 0.43 0.37 0.37 0.42 0.46 0.47 0.42 0.38 0.39 0.41 0.43 0.43 0.40 0.38", "LAK, whole hole": "0.00 0.00 0.00 0.00 0.00 0.01 0.04 0.08 0.14 0.27 0.45 0.62 0.89 1.03 0.98 0.96 0.98 1.01 1.00 0.97 0.90 0.75 0.67 0.59 0.51 0.41 0.34 0.31 0.30 0.28 0.30 0.35 0.38 0.37 0.32 0.30 0.33 0.35 0.37 0.36 0.34"}, "peaks_in_eV_(and_Mb)": {"r²SCAN, whole hole": "534.6 (1.07), 536.6 (1.05), 544.0 (0.39), 547.2 (0.38)", "r²SCAN, half a hole": "537.7 (1.27), 543.8 (0.47), 546.8 (0.44)", "LAK, whole hole": "534.5 (1.03), 536.7 (1.02), 544.1 (0.38)"}, "edge_eV": {"r²SCAN, whole hole": 532.52, "r²SCAN, half a hole": 532.57, "LAK, whole hole": 532.44}, "mean_energy_eV": {"r²SCAN, whole hole": 538.59, "r²SCAN, half a hole": 538.97, "LAK, whole hole": 538.53}}, "absorption_with_the_defect": {"cross-section_in_Mb_at_every_0.5_eV_from_528_eV": {"r²SCAN, whole hole": "0.00 0.00 0.00 0.00 0.00 0.01 0.03 0.08 0.12 0.21 0.37 0.61 0.91 1.16 1.17 1.08 1.04 1.00 0.94 0.90 0.87 0.78 0.75 0.71 0.60 0.48 0.37 0.30 0.28 0.28 0.29 0.33 0.35 0.36 0.34 0.32 0.33 0.35 0.34 0.36 0.35", "r²SCAN, half a hole": "0.00 0.00 0.00 0.00 0.01 0.03 0.06 0.09 0.14 0.22 0.35 0.52 0.79 1.02 1.03 1.07 1.18 1.14 1.03 1.10 1.15 1.10 1.06 0.99 0.87 0.69 0.51 0.42 0.36 0.35 0.39 0.42 0.43 0.41 0.37 0.38 0.40 0.39 0.40 0.41 0.37", "LAK, whole hole": "0.00 0.00 0.00 0.00 0.00 0.01 0.04 0.08 0.13 0.24 0.41 0.65 0.92 1.14 1.13 1.03 0.99 0.94 0.89 0.86 0.83 0.74 0.72 0.67 0.57 0.46 0.36 0.30 0.28 0.27 0.28 0.32 0.34 0.35 0.33 0.31 0.32 0.34 0.33 0.35 0.34"}, "peaks_in_eV_(and_Mb)": {"r²SCAN, whole hole": "534.7 (1.20), 544.5 (0.36)", "r²SCAN, half a hole": "536.1 (1.20), 537.9 (1.15), 544.0 (0.43), 547.3 (0.41)", "LAK, whole hole": "534.7 (1.17), 544.4 (0.35)"}, "edge_eV": {"r²SCAN, whole hole": 532.63, "r²SCAN, half a hole": 532.62, "LAK, whole hole": 532.55}, "mean_energy_eV": {"r²SCAN, whole hole": 538.51, "r²SCAN, half a hole": 538.84, "LAK, whole hole": 538.45}}, "change_from_the_perfect_film_eV": {"edge": {"r²SCAN, whole hole": 0.11, "r²SCAN, half a hole": 0.05, "LAK, whole hole": 0.11}, "mean energy": {"r²SCAN, whole hole": -0.08, "r²SCAN, half a hole": -0.13, "LAK, whole hole": -0.08}}, "run_times": ["r²SCAN ground state, with core levels and field gradients, in VASP, 2 runs (161 to 162 atoms): 653 to 822 s each on 16 vCPUs (AMD EPYC).", "r²SCAN single point with a core hole, and its absorption at that density, in VASP, 2 runs (161 to 162 atoms): 1,397 to 1,640 s each on 16 vCPUs (AMD EPYC, Intel Xeon).", "r²SCAN single point with half a core hole, and its absorption at that density, in VASP, 2 runs (161 to 162 atoms): 2,144 to 3,772 s each on 16 vCPUs (AMD EPYC, Intel Xeon).", "LAK single point with a core hole, and its absorption at that density, in VASP, 2 runs (161 to 162 atoms): 2,105 to 2,642 s each on 16 vCPUs (AMD EPYC, Intel Xeon).", "LAK ground state, with core levels and field gradients, in VASP, 2 runs (161 to 162 atoms): 857 to 881 s each on 16 vCPUs (AMD EPYC)."]}